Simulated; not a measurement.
{"material": "amorphous SiO₂/largely crystalline HfO₂ with an oxide layer of B, at 10.9×10¹⁴ cations/cm²", "family": "thinner and thicker dipole layers between amorphous silica and largely crystalline hafnia", "design": {"dopant": "B", "codopant": null, "share": 50, "cations": 12}, "added_cations_1e14_per_cm2": {"B": 10.88}, "method": "Learned potentials made this structure. NEP89 quenched the two films, and PET-MAD relaxed them, and then, with every mass set to 25 u, melted the middle of the stack at 5000 K, held it at 3200 K for 4.5 ps, cooled it to 1400 K in 9 ps and then to 100 K, and relaxed it. r²SCAN at 500 eV (PAW, Γ point, dipole correction) then relaxed it for up to 12 steps, towards 0.12 eV/Å. Atoms tagged 0 stayed where the potentials put them, and those tagged 2 moved as one body. The undoped stacks' and crystalline oxides' values were calculated beforehand in the DFT code, with the same PAW files. A threshold shift is the vacuum step of a blank, which is the same stack with a layer of HfO₂, less this stack's. The blank's layer has as many cations as this one. What HSE06 adds to the blank is taken from a blank with eight. No cell was tested for whether bonds still join the silica to the hafnia.", "check_against_measurements": "At this dose the method failed its check. With La, Al and Y, mean shifts from the blank were 0.37 V off, where predicting no shift gives 0.29, though the three came out in the measured order. From the stack with no layer, which wasn't the check's zero, they were 0.20 V off. The measured values were interpolated or scaled from other doses, and the other elements and quantities are unchecked at this one. No measured shift was compared for B.", "limits": "There is no silicon channel, gate metal or fixed charge, and the layer was put at the interface by hand. The potentials have no explicit long-range electrostatics. PET-MAD's energies favour large dipoles more than r²SCAN's do, so it probably exaggerates differences between layers. The slab's free faces can set its gap. The melt's height is fixed by an assumed volume for each oxide, which the added thickness mostly repeats.", "note": "This is one small glass. Its step scatters from glass to glass by 0.6 to 1.2 V, depending on the layer, so only the mean of many is a prediction. A state's shares are as the DFT code divides it among the atoms, and another division would give other shares.", "zero_of_the_shifts": "The blank only adds HfO₂ to HfO₂, which should shift nothing, yet its vacuum step lies 0.41 ± 0.05 V from that of the stack with no layer, for an unknown cause. So the zero of these shifts is unsure by about that much, and those from the blank were mostly more negative than the measured ones. This layer's mean shift is negative from the blank and positive from the stack with no layer, so the calculation doesn't show which way it moves a threshold.", "threshold_shift_of_all_cells_V": {"mean": -0.184, "standard_error": 0.105, "cells": 127, "mean_from_the_stack_with_no_layer": 0.22}, "r2SCAN": {"vacuum_step_hafnia_less_silica_eV": -1.88, "slab_gap_eV": 4.281, "highest_filled_state_shares": {"O": 0.95, "Si": 0.0, "Hf": 0.05, "B": 0.0}, "lowest_empty_state_shares": {"O": 0.44, "Si": 0.0, "Hf": 0.55, "B": 0.02}, "threshold_shift_V": 0.41, "largest_force_left_eV_per_angstrom": 0.09, "dopants": {"B": {"effective_coordination_number": 2.97, "oxygen_bond_angstrom": 1.368, "share_of_its_oxygens_on_Si": 0.14, "share_of_its_oxygens_on_Hf": 0.57}}, "Si_O_Si_bridges": 46, "oxygens_on_one_Si": 4, "O_O_bonds": 0}, "structure_from_the_learned_potentials": {"cell_angstrom": [10.5, 10.5, 30.0], "elements": "O O O O O Si Si O Si Si Si O Si Si O O O Si O Si Si O O Si Si Si O O O O O Si O O O O O O O O Si O O O Si O O O O O O O O Si O O O Si Si O Si Si Si O Si O Si O O O O O Hf O O O Hf O Hf O O O O O O O Hf O O O Hf Hf O O O O Hf O O O O O O Hf Hf O Hf O Hf O O Hf O O Hf Hf O O Hf O Hf O Hf O Hf O Hf O O Hf O Hf O O Hf O O O O O O O Hf Hf O B B O O B B O B B O O O O B O O O B B O O O O O O B B B O", "tags": "101011000000111100101101001100010011001110100001010111001011010010110110211222221212112212212221212111111112222111222112211211122212121221211211111111111111111111111111111111", "positions_angstrom": [[9.85, 7.243, 10.75], [6.463, 9.793, 5.421], [8.759, 5.762, 12.717], [7.145, 3.904, 5.802], [5.807, 5.242, 12.713], [9.264, 0.767, 9.146], [5.062, 9.721, 6.259], [4.737, 3.018, 6.345], [2.286, 0.317, 6.339], [1.471, 7.931, 7.608], [6.609, 5.971, 8.694], [3.157, 4.156, 8.075], [2.137, 5.756, 11.802], [9.722, 5.766, 11.428], [1.203, 8.194, 9.191], [3.204, 4.874, 12.574], [5.326, 6.929, 8.32], [5.747, 4.28, 6.537], [2.105, 7.196, 12.494], [3.699, 2.698, 7.535], [0.115, 8.621, 10.313], [4.83, 3.313, 11.218], [3.79, 0.089, 5.703], [4.634, 4.122, 12.618], [8.681, 3.822, 6.37], [6.807, 9.943, 8.688], [9.666, 9.848, 9.826], [3.194, 9.487, 12.766], [4.597, 8.189, 6.149], [6.177, 4.528, 8.088], [0.676, 4.201, 8.714], [3.981, 2.272, 10.306], [8.748, 3.639, 7.99], [8.982, 10.395, 5.482], [0.635, 5.176, 11.978], [6.76, 5.835, 10.282], [1.889, 9.407, 7.05], [8.011, 6.479, 7.974], [9.752, 2.135, 9.89], [7.63, 0.795, 9.091], [2.16, 4.274, 9.334], [4.516, 2.015, 8.754], [4.274, 1.013, 13.874], [9.978, 0.842, 7.698], [9.97, 1.032, 6.082], [5.452, 10.163, 7.798], [8.366, 7.775, 5.659], [2.476, 2.928, 10.209], [2.732, 6.909, 7.356], [0.838, 9.263, 11.601], [0.962, 0.732, 5.475], [1.068, 8.971, 14.238], [3.892, 0.896, 11.14], [1.796, 8.738, 12.78], [9.45, 2.54, 5.723], [2.49, 1.681, 7.212], [4.946, 7.464, 11.347], [7.912, 9.303, 6.0], [6.056, 8.69, 11.483], [6.521, 9.116, 10.007], [9.066, 6.73, 6.714], [6.193, 6.405, 11.684], [4.341, 6.862, 7.01], [4.889, 5.607, 6.105], [4.252, 0.154, 12.533], [9.337, 5.275, 6.032], [9.736, 3.645, 9.258], [5.705, 9.967, 12.366], [0.046, 7.358, 7.044], [2.429, 5.624, 10.194], [9.192, 4.671, 10.369], [7.828, 9.237, 7.634], [9.59, 9.346, 23.039], [9.741, 4.08, 18.978], [9.47, 5.873, 20.799], [0.202, 0.596, 22.759], [6.921, 7.596, 24.13], [5.77, 2.346, 24.569], [4.33, 2.344, 23.05], [2.962, 9.337, 24.512], [6.698, 7.732, 18.921], [0.518, 5.846, 24.575], [4.367, 4.194, 18.509], [5.77, 5.849, 24.569], [4.844, 5.723, 16.842], [1.789, 6.304, 19.325], [6.922, 4.096, 24.135], [2.96, 5.841, 24.523], [9.836, 7.899, 19.27], [0.203, 4.094, 22.762], [9.587, 2.346, 23.042], [10.479, 6.039, 18.838], [2.924, 0.594, 22.564], [5.45, 4.094, 22.753], [2.961, 2.336, 24.528], [4.22, 7.812, 18.874], [9.588, 5.846, 23.038], [3.963, 2.177, 20.907], [0.518, 2.343, 24.579], [9.103, 2.317, 20.89], [3.962, 0.517, 18.89], [1.374, 9.212, 20.078], [7.058, 2.493, 12.579], [5.025, 2.276, 19.261], [7.5, 3.166, 17.27], [4.46, 3.331, 14.009], [8.256, 0.546, 20.35], [5.451, 7.592, 22.744], [4.333, 5.842, 23.049], [2.928, 7.582, 22.563], [8.209, 2.35, 24.507], [8.065, 7.602, 20.438], [6.962, 5.811, 20.507], [3.103, 2.068, 15.566], [1.67, 7.591, 24.148], [1.668, 4.091, 24.155], [8.178, 4.096, 22.55], [9.466, 1.822, 12.893], [5.457, 6.124, 19.13], [8.178, 0.6, 22.55], [6.918, 0.597, 24.132], [6.849, 3.384, 19.282], [8.846, 10.154, 16.971], [8.209, 9.347, 24.5], [2.902, 7.565, 20.389], [4.037, 9.354, 20.909], [2.677, 0.539, 20.47], [2.925, 4.084, 22.571], [0.519, 9.344, 24.576], [4.335, 9.342, 23.041], [1.496, 2.498, 17.256], [1.67, 0.592, 24.15], [10.327, 10.411, 15.731], [0.206, 7.597, 22.754], [8.256, 4.184, 20.486], [5.77, 9.346, 24.562], [8.21, 5.85, 24.502], [9.403, 3.134, 16.539], [8.18, 7.594, 22.547], [7.037, 9.32, 20.712], [5.796, 1.872, 17.296], [5.448, 0.596, 22.748], [0.008, 2.237, 18.511], [5.518, 9.463, 19.318], [8.539, 1.52, 18.342], [3.988, 4.663, 17.269], [6.498, 0.758, 16.891], [4.262, 6.095, 20.81], [0.847, 0.758, 13.764], [6.127, 5.116, 16.633], [8.231, 2.212, 12.745], [9.541, 9.418, 20.943], [9.738, 3.546, 15.288], [0.588, 10.197, 14.611], [9.024, 4.494, 14.667], [8.717, 8.265, 16.628], [1.188, 1.683, 19.934], [2.969, 4.22, 16.536], [9.262, 7.11, 16.139], [7.02, 5.319, 17.66], [9.008, 6.849, 14.805], [6.336, 0.918, 19.918], [10.445, 9.193, 19.76], [2.492, 2.905, 16.444], [6.518, 10.05, 17.535], [7.534, 1.004, 16.021], [6.39, 4.09, 15.824], [7.144, 7.674, 12.172], [10.026, 6.295, 16.929], [9.941, 10.246, 18.824], [0.037, 1.849, 13.774], [3.95, 2.178, 14.486], [8.957, 5.716, 14.065], [0.248, 2.875, 14.624]]}, "structure_after_r2SCAN": {"cell_angstrom": [10.5, 10.5, 30.0], "elements": "O O O O O Si Si O Si Si Si O Si Si O O O Si O Si Si O O Si Si Si O O O O O Si O O O O O O O O Si O O O Si O O O O O O O O Si O O O Si Si O Si Si Si O Si O Si O O O O O Hf O O O Hf O Hf O O O O O O O Hf O O O Hf Hf O O O O Hf O O O O O O Hf Hf O Hf O Hf O O Hf O O Hf Hf O O Hf O Hf O Hf O Hf O Hf O O Hf O Hf O O Hf O O O O O O O Hf Hf O B B O O B B O B B O O O O B O O O B B O O O O O O B B B O", "tags": "101011000000111100101101001100010011001110100001010111001011010010110110211222221212112212212221212111111112222111222112211211122212121221211211111111111111111111111111111111", "positions_angstrom": [[9.875, 7.228, 10.742], [6.463, 9.793, 5.421], [8.832, 5.774, 12.736], [7.145, 3.904, 5.802], [5.831, 5.246, 12.702], [9.282, 0.757, 9.156], [5.062, 9.721, 6.259], [4.737, 3.018, 6.345], [2.286, 0.317, 6.339], [1.471, 7.931, 7.608], [6.609, 5.971, 8.694], [3.157, 4.156, 8.075], [2.189, 5.684, 11.82], [9.76, 5.753, 11.418], [1.224, 8.189, 9.193], [3.228, 4.749, 12.582], [5.326, 6.929, 8.32], [5.747, 4.28, 6.537], [2.2, 7.11, 12.542], [3.699, 2.698, 7.535], [0.149, 8.606, 10.325], [4.904, 3.265, 11.215], [3.79, 0.089, 5.703], [4.707, 4.085, 12.607], [8.681, 3.822, 6.37], [6.807, 9.943, 8.688], [9.717, 9.855, 9.858], [3.304, 9.413, 12.683], [4.597, 8.189, 6.149], [6.177, 4.528, 8.088], [0.676, 4.201, 8.714], [4.004, 2.265, 10.302], [8.748, 3.639, 7.99], [8.982, 10.395, 5.482], [0.67, 5.147, 11.968], [6.776, 5.823, 10.279], [1.889, 9.407, 7.05], [8.011, 6.479, 7.974], [9.771, 2.131, 9.892], [7.645, 0.78, 9.111], [2.165, 4.262, 9.334], [4.516, 2.015, 8.754], [4.325, 0.967, 13.836], [9.978, 0.842, 7.698], [9.97, 1.032, 6.082], [5.452, 10.163, 7.798], [8.366, 7.775, 5.659], [2.502, 2.928, 10.222], [2.732, 6.909, 7.356], [0.893, 9.178, 11.635], [0.962, 0.732, 5.475], [1.268, 8.953, 14.258], [3.909, 0.88, 11.116], [1.908, 8.665, 12.769], [9.45, 2.54, 5.723], [2.49, 1.681, 7.212], [4.984, 7.465, 11.354], [7.912, 9.303, 6.0], [6.104, 8.68, 11.468], [6.55, 9.077, 9.984], [9.066, 6.73, 6.714], [6.224, 6.404, 11.678], [4.341, 6.862, 7.01], [4.889, 5.607, 6.105], [4.31, 0.127, 12.487], [9.337, 5.275, 6.032], [9.735, 3.638, 9.256], [5.783, 9.984, 12.324], [0.046, 7.358, 7.044], [2.472, 5.596, 10.209], [9.203, 4.665, 10.372], [7.828, 9.237, 7.634], [10.0, 9.316, 22.987], [10.143, 4.071, 18.954], [9.883, 5.849, 20.753], [0.613, 0.566, 22.708], [7.331, 7.565, 24.078], [6.18, 2.316, 24.517], [4.741, 2.314, 22.998], [3.372, 9.307, 24.46], [7.12, 7.712, 18.87], [0.928, 5.816, 24.523], [4.771, 4.178, 18.412], [6.181, 5.819, 24.517], [5.308, 5.746, 16.802], [2.203, 6.288, 19.277], [7.332, 4.066, 24.083], [3.371, 5.81, 24.471], [10.266, 7.864, 19.225], [0.613, 4.064, 22.711], [9.997, 2.316, 22.99], [10.908, 6.011, 18.778], [3.335, 0.564, 22.512], [5.86, 4.064, 22.702], [3.372, 2.306, 24.476], [4.637, 7.785, 18.816], [9.999, 5.816, 22.986], [4.386, 2.144, 20.854], [0.928, 2.313, 24.527], [9.528, 2.29, 20.837], [4.368, 0.488, 18.835], [1.784, 9.184, 20.028], [7.32, 2.549, 12.698], [5.425, 2.252, 19.196], [7.888, 3.136, 17.199], [4.666, 3.279, 13.996], [8.67, 0.521, 20.303], [5.862, 7.562, 22.692], [4.743, 5.812, 22.997], [3.338, 7.552, 22.512], [8.619, 2.32, 24.455], [8.49, 7.58, 20.387], [7.389, 5.794, 20.447], [3.4, 2.06, 15.643], [2.08, 7.561, 24.097], [2.078, 4.061, 24.103], [8.588, 4.066, 22.498], [9.694, 1.808, 13.091], [5.885, 6.099, 19.076], [8.588, 0.57, 22.498], [7.329, 0.566, 24.081], [7.245, 3.373, 19.23], [9.229, 10.153, 16.968], [8.619, 9.316, 24.448], [3.33, 7.542, 20.328], [4.463, 9.327, 20.857], [3.095, 0.508, 20.419], [3.336, 4.053, 22.519], [0.929, 9.314, 24.524], [4.745, 9.312, 22.989], [1.886, 2.725, 17.318], [2.08, 0.562, 24.099], [10.722, 10.496, 15.779], [0.616, 7.566, 22.703], [8.664, 4.162, 20.435], [6.18, 9.316, 24.511], [8.62, 5.82, 24.45], [9.795, 3.154, 16.498], [8.59, 7.564, 22.496], [7.456, 9.302, 20.647], [6.172, 1.849, 17.24], [5.858, 0.566, 22.696], [0.405, 2.24, 18.495], [5.934, 9.443, 19.252], [8.944, 1.518, 18.297], [4.423, 4.698, 17.182], [6.885, 0.748, 16.821], [4.681, 6.072, 20.752], [1.163, 0.747, 13.74], [6.578, 5.126, 16.573], [8.478, 2.242, 12.905], [9.954, 9.374, 20.905], [10.16, 3.565, 15.254], [0.898, 10.215, 14.618], [9.441, 4.467, 14.578], [9.166, 8.27, 16.598], [1.615, 1.644, 19.877], [3.406, 4.307, 16.418], [9.666, 7.097, 16.107], [7.477, 5.294, 17.602], [9.311, 6.815, 14.803], [6.752, 0.898, 19.845], [10.857, 9.16, 19.72], [2.862, 3.019, 16.442], [6.916, 10.035, 17.46], [7.932, 1.03, 15.981], [6.806, 4.099, 15.751], [7.186, 7.664, 12.164], [10.463, 6.288, 16.872], [10.324, 10.22, 18.807], [0.371, 1.852, 13.815], [4.14, 2.139, 14.485], [9.213, 5.697, 14.046], [0.689, 2.891, 14.617]]}, "run_times": ["melt and quench of 2 cells with the learned potential PET-MAD, 64 runs (174 atoms): 2,327 to 4,877 s each on 4 vCPUs (AMD EPYC, Intel Xeon).", "r²SCAN relaxation, 128 runs (174 atoms): 106 to 581 s each on 16 vCPUs (AMD EPYC, Intel Xeon).", "HSE06 single point, 4 runs (174 atoms): 406 to 969 s each on 16 vCPUs (AMD EPYC, Intel Xeon)."]}